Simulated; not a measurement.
{"formula": "K3VO4", "space_group": "I-42m", "property": "electronic permittivity and Born charges", "method": {"name": "HSE06 perturbation theory, with the ions held, on the structure from r²SCAN", "program": "dft", "known_error": "In our tests of HSE06 on 19 crystals without moments, the electronic permittivity was typically 2% from the measured one, and at worst 35% too low."}, "notes": ["The indices and the reflectance, at normal incidence, hold well below the gap and above the vibrations, and the polarisability is by Clausius and Mossotti's relation. A single permittivity is a mean over directions, and the single index and the reflectance follow from the mean electronic permittivity. The principal indices are listed lowest first, and the birefringence is their spread.", "Tensors have x along a and y in the plane of a and b, and a Born tensor is that of the atom at its site's listed position, with a row for each direction of the field. An element's sites are numbered in the structure's order.", "The structure's stability wasn't tested in HSE06.", "The remaining notes are on the crystal's structure and ground state.", "In a chromate or an alkali metal's vanadate, the gap in r²SCAN can be too wide, as four were by 15 to 23% in our tests."], "caution": "The crystal's structure or ground state is in some doubt; see the notes after the results.", "structure": {"cell": {"a": 5.596, "c": 10.262}, "sites": [["K", "2a", 0, 0, 0], ["K", "4d", 0, 0.5, 0.25], ["V", "2b", 0, 0, 0.5], ["O", "8i", 0.1787, 0.1787, 0.4045]], "relaxed_in": "r²SCAN", "starting_structure": "a calculated one from the Materials Project"}, "values": {"electronic_permittivity": 2.41, "refractive_index": 1.55, "principal_refractive_indices": [1.551, 1.553, 1.553], "birefringence": 0.002, "reflectance_below_the_gap": 0.047, "electronic_polarisability_Å3_per_formula_unit": 12.3, "electronic_permittivity_tensor": [[2.41, 0, 0], [0, 2.41, 0], [0, 0, 2.4]], "born_charges_e": [{"site": "K1", "mean": 1.23, "tensor": [[1.4, 0, 0], [0, 1.4, 0], [0, 0, 0.9]]}, {"site": "K2", "mean": 1.16, "tensor": [[1.08, 0.11, 0], [-0.11, 1.08, 0], [0, 0, 1.33]]}, {"site": "V", "mean": 3.15, "tensor": [[3.19, 0, 0], [0, 3.19, 0], [0, 0, 3.07]]}, {"site": "O", "mean": -1.68, "tensor": [[-1.69, -0.73, 0.75], [-0.73, -1.69, 0.75], [0.76, 0.76, -1.66]]}]}, "ground_state": {"method": "r²SCAN", "program": "dft", "energy_above_hull_meV_per_atom": 71, "magnetic_order": "none"}, "notes_on_the_results": {"notes": ["The remaining notes are on the crystal's structure and ground state.", "The crystal's relaxation moved far from the starting structure.", "The crystal lies 71 meV per atom above another structure of this formula, one built by analogy with a form of K₃PO₄, in space group Pnma.", "Another structure of this formula, one from the Materials Project in space group P2_13, lies 55 meV per atom below the crystal."]}, "run_times": {"this_property": ["HSE06 single point (8 atoms, 16 k-points): 6 s on 16 vCPUs (AMD EPYC).", "HSE06 DFPT permittivity and Born charges with their ground state (8 atoms, 16 k-points, further k-points of its own for the field's response): 13 s on 16 vCPUs (AMD EPYC).", "Together these used 5.1 vCPU-minutes."]}}